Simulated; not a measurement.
{"molecule": "RuCl3", "what": "The cross section and rate for the ionisation of ruthenium trichloride by electrons, with its polarisability, in the gas", "formula": "Cl3Ru", "about": "Each species is calculated as one molecule in vacuum, in its lowest form found. Molecules are chosen to fill series, and some have never been made.", "series": ["The ions of MCl3, in the gas", "The ions of RuCl2X, in the gas", "The ions of RuX3, in the gas", "The ions of RuH₃₋ₙClₙ, in the gas", "The ions of RuMe₃₋ₙClₙ, in the gas", "The ions of RuF₃₋ₙClₙ, in the gas", "The ions of RuClₙ, in the gas", "The ions of RuCl₃₋ₙBrₙ, in the gas", "The ions of RuCl₃₋ₙ(NH2)ₙ, in the gas", "The ions of RuCl₃₋ₙ(OH)ₙ, in the gas"], "method": {"structure": "The lowest form found of the neutral, a quartet, from starts that the learned potential OrbMol-v2 proposed. It was relaxed in ωB97X-D3(BJ), in PySCF.", "cross_section": "The binary-encounter-Bethe (BEB) model of Kim and Rudd (Phys. Rev. A 50, 3954), a formula with no fitted constant, on the binding and kinetic energies of Hartree–Fock orbitals from PySCF 2.15.1. Those are in def2-TZVP. The level with the largest share (79%) of the orbital that ωB97X-D3(BJ)'s ion lacks is moved to ωB97M-V's vertical ionisation energy, as is any that lies above that, and the others keep Hartree–Fock's energies, which are often too deep. The rates depend strongly on those levels, so they're rougher than the peak. It's the total over all the ions that a collision gives, but leaves out excitation followed by autoionisation. Orbitals of like energies are listed together. Atoms beyond Ne have that basis uncontracted, and SBKJC core potentials, after Huo and Kim (Chem. Phys. Lett. 319, 576). Ionisation from those cores is left out.", "on_G₀W₀'s_levels": "The same sum, on ωB97X-D3(BJ)'s orbitals in that basis, with their binding energies from PySCF's G₀W₀ (density-fitted, by analytic continuation), and with no level moved. Each estimates a band of the photoelectron spectrum, without spin–orbit coupling, though beyond about 20 eV a real band often breaks up into satellites. Levels that DFT puts deeper than 40 eV only keep DFT's energies, and are marked so. A level's make-up is Löwdin's, in the free atoms' orbitals. Each spin has levels of its own, which only roughly stand for the ion's multiplets.", "dipole_and_polarisability": "ωB97M-V without its VV10 term, in PySCF, with all electrons in x2c-TZVPPall and diffuse functions. The polarisability is the electronic part alone, from the dipole in small static fields."}, "checks_against_measurements": ["On 1 measured peak cross section of a transition metal's compound, BEB on Hartree–Fock's levels is off by 0.30 Å² (2.0%), but that is too few to judge. BEB on G₀W₀'s levels is off by 9.7%.", "The rates, and the cross sections away from the peak, aren't checked.", "On 23 measured first photoelectron bands of transition metals' compounds (mostly closed shells), G₀W₀ is off by a mean of 0.25 eV (2.6%) and at most 0.7 eV, which passes the limit of 5% that was set beforehand. Their deeper levels aren't checked.", "On 16 measured polarisabilities (of hydrides, halides, three metallocenes and OsO4), ωB97M-V is off by a mean of 0.31 Å³ (3.6%), which passes the limit of 6% that was set beforehand, as do its trends. It had no case like this one, so this counts as unchecked."], "vertical_ionisation_energy_eV": {"ωB97M-V": 9.9, "PBE0-D3(BJ)": 9.58, "r²SCAN-D4": 9.35, "B2GP-PLYP-D3(BJ)": 9.52, "CCSD(T)": 9.67}, "Hartree–Fock_orbitals_[binding_eV,kinetic_eV,electrons]": [[12.1, 38.7, 1], [12.2, 47.5, 1, "moved to the ionisation energy"], [12.4, 34.4, 1], [12.5, 24.8, 2], [12.8, 31.8, 1], [12.9, 22.7, 1], [13.0, 37.5, 1], [13.3, 26.2, 1], [13.5, 23.4, 3], [13.8, 25.2, 1], [13.9, 23.6, 2], [14.5, 25.8, 1], [15.8, 31.6, 1], [16.2, 40.9, 1], [16.4, 48.5, 1], [17.4, 47.9, 1], [18.1, 65.6, 2], [19.4, 62.1, 1], [29.7, 16.3, 4], [30.1, 15.6, 2], [61.0, 60.6, 3], [67.7, 60.4, 3], [89.2, 37.7, 1], [94.7, 37.4, 1]], "BEB_cross_section_Å²": {"10 eV": 0.00501, "12 eV": 0.113, "15 eV": 1.31, "20 eV": 4.39, "30 eV": 8.61, "50 eV": 12.1, "70 eV": 12.9, "100 eV": 12.6, "200 eV": 10.1, "500 eV": 5.94, "1000 eV": 3.61}, "its_peak": {"eV": 76, "Å²": 12.9}, "BEB_rate_coefficient_for_Maxwellian_electrons_m³_per_s": {"kT = 2 eV": {"value": 1.8e-16, "with_the_methods'_highest_and_lowest_ionisation_energies": [1.8e-16, 2e-16]}, "kT = 3 eV": {"value": 1.9e-15, "with_the_methods'_highest_and_lowest_ionisation_energies": [1.9e-15, 2e-15]}, "kT = 5 eV": {"value": 1.5e-14, "with_the_methods'_highest_and_lowest_ionisation_energies": [1.5e-14, 1.5e-14]}, "kT = 10 eV": {"value": 8.4e-14, "with_the_methods'_highest_and_lowest_ionisation_energies": [8.4e-14, 8.6e-14]}}, "on_G₀W₀'s_levels": {"G₀W₀_levels_[binding_eV,kinetic_eV,electrons,make-up]": [[9.8, 54.9, 1, "69% Ru 4d, 21% Cl 3p"], [10.3, 49.0, 1, "68% Cl 3p, 31% Ru 4d"], [10.8, 46.8, 1, "68% Cl 3p, 32% Ru 4d"], [10.9, 53.6, 1, "62% Ru 4d, 28% Cl 3p"], [11.2, 45.1, 1, "68% Cl 3p, 31% Ru 4d"], [11.5, 24.9, 1, "100% Cl 3p"], [12.0, 24.2, 2, "98% Cl 3p"], [12.2, 23.4, 1, "96% Cl 3p"], [12.6, 23.0, 1, "98% Cl 3p"], [12.6, 25.3, 4, "90% Cl 3p"], [13.0, 25.0, 1, "98% Cl 3p"], [13.6, 30.3, 1, "67% Cl 3p, 31% Ru 4d"], [14.0, 34.3, 1, "70% Cl 3p, 24% Ru 4d"], [14.0, 49.9, 2, "66% Ru 4d, 32% Cl 3p"], [14.5, 37.2, 2, "62% Cl 3p, 33% Ru 4d"], [15.2, 38.6, 1, "56% Cl 3p, 38% Ru 4d"], [15.2, 48.5, 1, "66% Ru 4d, 32% Cl 3p"], [25.1, 16.2, 4, "93% Cl 3s"], [25.5, 16.2, 2, "88% Cl 3s"], [54.9, 60.6, 3, "99% Ru 4p", "DFT's"], [57.5, 60.6, 3, "99% Ru 4p", "DFT's"], [78.6, 37.6, 1, "98% Ru 4s", "DFT's"], [80.9, 37.6, 1, "98% Ru 4s", "DFT's"]], "BEB_cross_section_Å²": {"10 eV": 0.00698, "12 eV": 0.341, "15 eV": 2.33, "20 eV": 6.15, "30 eV": 11.0, "50 eV": 14.7, "70 eV": 15.4, "100 eV": 14.9, "200 eV": 11.7, "500 eV": 6.86, "1000 eV": 4.14}, "its_peak": {"eV": 72, "Å²": 15.4}, "BEB_rate_coefficient_for_Maxwellian_electrons_m³_per_s": {"kT = 2 eV": 3.2e-16, "kT = 3 eV": 3e-15, "kT = 5 eV": 2.1e-14, "kT = 10 eV": 1.1e-13}, "agreement": "Its first level, at 9.85 eV, is within 1% of ωB97M-V's vertical ionisation energy without its spin–orbit shift. Its peak is 19% above that on Hartree–Fock's levels, and its rate at kT = 3 eV is 59% above theirs."}, "in_ωB97M-V": {"dipole_moment_D": 0.6, "mean_polarisability_Å³": 12.8}, "atoms_in_ωB97X-D3(BJ)_Å": "Ru 0.000 0.000 0.000; Cl -0.492 1.119 -1.777; Cl -1.813 0.100 1.239; Cl 2.067 -0.678 -0.321", "run_times": ["ωB97X-D3(BJ) relaxations of a neutral species, with its vibrations, and its single points in four functionals and with spin–orbit coupling, and its ions at that structure, its Hartree–Fock orbitals and its dipole in small fields, in PySCF (4 atoms): 1,414 s on 4 vCPUs (AMD EPYC).", "ωB97X-D3(BJ) single points of a neutral and its cation, with the neutral's Hartree–Fock orbitals and G0W0 levels, in PySCF (4 atoms): 143 s on 4 vCPUs (Intel Xeon)."]}